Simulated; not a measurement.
{"formula": "C12H14CoLiN10O2", "space_group": "C2/c", "property": "effective masses", "method": {"name": "r²SCAN+rVV10 without spin–orbit coupling or phonons, as the bare bands' conductivity masses, averaged over each edge's carriers at 300 K", "program": "The DFT code and BoltzTraP2 26.3.1"}, "notes": ["A carrier's mass is the harmonic mean over directions.", "The distance to the next band is the least at one k-point, among the states within 0.1 eV of the edge.", "A density-of-states mass gives the effective density of states at 300 K, and can lie under the conductivity mass where a band isn't parabolic.", "Values are capped at 50 mₑ. A heavier mass is only rough, and the interpolation's noise can make it far too light.", "Coordinates of k are in the reciprocal axes of the conventional cell.", "The remaining notes are on the crystal's structure and ground state.", "The gap in r²SCAN+rVV10 is typically 20 to 30% too narrow, by our tests."], "caution": "Some of these results are doubtful; see the notes after them.", "structure": {"cell": {"a": 15.427, "b": 7.603, "c": 16.709, "beta": 113.52}, "sites": [["Li", "4e", 0, 0.3596, 0.25], ["Co", "4a", 0, 0, 0], ["C", "8f", 0.0094, 0.1479, 0.0924], ["C", "8f", 0.0194, 0.1871, 0.9366], ["C", "8f", 0.1308, 0.033, 0.5493], ["C", "8f", 0.1555, 0.4731, 0.5825], ["C", "8f", 0.189, 0.0348, 0.3482], ["C", "8f", 0.2273, 0.0534, 0.2881], ["O", "8f", 0.106, 0.4777, 0.7948], ["N", "8f", 0.0136, 0.2326, 0.1517], ["N", "8f", 0.0342, 0.3004, 0.8972], ["N", "8f", 0.1763, 0.4521, 0.6671], ["N", "8f", 0.2126, 0.048, 0.5777], ["N", "8f", 0.2365, 0.4824, 0.5722], ["H", "8f", 0.0813, 0.4004, 0.8283], ["H", "8f", 0.0861, 0.4817, 0.5311], ["H", "8f", 0.1167, 0.0334, 0.3416], ["H", "8f", 0.1294, 0.4443, 0.6968], ["H", "8f", 0.1671, 0.4829, 0.3382], ["H", "8f", 0.1948, 0.0694, 0.2185], ["H", "8f", 0.2431, 0.4884, 0.5136]], "relaxed_in": "r²SCAN+rVV10", "starting_structure": "a measured one from the Crystallography Open Database"}, "values": {"electron_mass_mₑ": "over 50", "electron_masses_by_direction_mₑ": {"along b": 40, "along c": 47, "normal to the bc plane": "over 50"}, "electron_density_of_states_mass_mₑ": 14, "effective_density_of_conduction_states_at_300_K_per_cm3": 1.3e+21, "conduction_bottom_at": "zone-boundary point k = (1, 0, 0)", "distance_to_the_next_conduction_band_eV": 0.0, "hole_mass_mₑ": 9.4, "hole_masses_by_direction_mₑ": {"at 14° from the normal to the bc plane": 7.1, "along b": 8.2, "at 14° from c": 18}, "hole_density_of_states_mass_mₑ": 6.1, "effective_density_of_valence_states_at_300_K_per_cm3": 3.7e+20, "valence_top_at": "zone-boundary point k = (1, 0, 0)", "distance_to_the_next_valence_band_eV": 0.0}, "ground_state": {"method": "r²SCAN+rVV10", "program": "dft", "energy_above_hull_meV_per_atom": 202, "magnetic_order": "none"}, "notes_on_the_results": {"notes": ["Electrons, whose edge lies at the zone-boundary point k = (1, 0, 0): 40.1 mₑ along b, 47.2 along c and 110 normal to the bc plane, with a harmonic mean of 54. Their density-of-states mass, with all bands and valleys, is 13.6 mₑ. At the edge's own wavevector, the next band lies 0.04 eV higher. Among the states within 0.1 eV of the edge, that vertical distance falls to zero.", "HSE06 puts the conduction bottom at Γ, so the electrons' masses may differ from these."], "on_the_method": {"known_error": "We have no test on bands as narrow as its electrons' and holes', whose masses depend strongly on the functional, and whose real carriers often hop as small polarons."}}, "run_times": {"this_property": ["r²SCAN+rVV10 single point with band energies, 5 runs (80 atoms, 15 k-points): from 19 s (bands at 21 k-points) to 3.3 min (bands at 320 k-points) on 16 vCPUs (AMD EPYC), summing to 6.7 min.", "BoltzTraP2, band interpolation and Boltzmann transport (80 atoms, 16 bands, 115 irreducible k-points): 5 s on 4 vCPUs (Intel Xeon).", "Together these used 1.8 vCPU-hours."]}}